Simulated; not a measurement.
{"material": "amorphous Sn₀.₈La₀.₂O₁.₉ on 4H-SiC", "family": "amorphous insulators on GaN and silicon carbide", "design": {"channel": "4H-SiC", "host": "Sn", "guest": "La", "share": 0.2, "nitrogen": 0}, "what": "one periodic stack of amorphous Sn₀.₈La₀.₂O₁.₉ and 4H-SiC(0001), with two interfaces", "formula": "La6Sn24C120H24O69Si120", "method": "Quenched from the melt with the learned potential PET-MAD, and partly relaxed in r²SCAN with the channel's inner planes held. The barriers use this stack's line-up, HSE06 edges for the channel, and dielectric-dependent PBE0 edges for the vibrating glass. The channel is two mirrored halves, whose backs are capped with hydrogen and face each other across a gap.", "check_against_measurements": {"summary": "Barriers for holes were compared with 18 photoemission values from three groups, mostly of simple oxides on GaN. A change of insulator within one group's values was 0.63 eV off, against 1.03 eV for predicting no change, but among the metal oxides alone it was hardly better than predicting no change. Barriers for electrons failed the same check (1.6 eV off, no better than no change), and oxynitrides, the interface's own dipole and the other properties are unchecked.", "properties": {"barrier for holes": {"bar": "missed, with an error in a change of 0.63 eV, where 0.5 was allowed and predicting no change gives 1.03", "least_change_taken_as_resolved": "0.65 eV"}}, "failed": {"barrier for electrons": "an error in a change of 1.63 eV, against a bar of 0.50 and 1.60 for predicting no change"}}, "known_limit": "Against 12 measured cases on GaN and SiC, ten of this method's conduction edges were within about 0.8 eV, as often high as low. MgO's was about 3 eV too low, and that of an oxide of Al and Ti 1.5 eV too high. So a change in the barrier for electrons between insulators was no better than predicting none.", "caveats": ["By our own rule, a cell is partly crystallised if its cations' strongest Bragg peak is over half a perfect crystal's. Glassy ones have 0.15 to 0.4 of it, and some lie between.", "The hybrid's gaps of these glasses can miss those of real films by about 2 eV either way. Silica's is 9.9 eV against a measured 8.9 (Afanas'ev and Stesmans, 2000), and MgO's barriers on GaN are 2.3 eV for holes and 0.1 for electrons, against a measured 1.2 and 2.8 (Supardan and colleagues, 2019)."], "quench_ps": 13.8, "partly_crystallised": false, "strongest_bragg_peak_of_the_cations": 0.265, "barriers_ev": {"electrons": -1.599, "holes": 2.066}, "r2scan_gap_at_one_k_point_ev": 1.431, "largest_force_left_ev_angstrom": 0.281, "structure_from_learned_potential": {"lattice_angstrom": [[9.228, 5.328, 0.0], [-9.228, 5.328, 0.0], [0.0, 0.0, 43.013]], "sites_fractional": [["Si", 0.996, 0.4962, 0.6393], ["Si", 0.161, 0.8297, 0.6365], ["Si", 0.9919, 0.9945, 0.639], ["Si", 0.1626, 0.3312, 0.6379], ["Si", 0.3314, 0.6624, 0.6372], ["Si", 0.3309, 0.1632, 0.6366], ["Si", 0.4939, 0.4943, 0.6374], ["Si", 0.6636, 0.8319, 0.6371], ["Si", 0.4968, 0.9949, 0.6353], ["Si", 0.665, 0.3337, 0.6375], ["Si", 0.8298, 0.6621, 0.6371], ["Si", 0.8319, 0.1632, 0.6367], ["C", 0.1641, 0.6634, 0.6236], ["C", 0.3296, 0.9964, 0.622], ["C", 0.1615, 0.1622, 0.624], ["C", 0.3299, 0.4964, 0.6225], ["C", 0.4967, 0.8287, 0.6217], ["C", 0.4969, 0.3308, 0.6222], ["C", 0.662, 0.6625, 0.6234], ["C", 0.8306, 0.9964, 0.6221], ["C", 0.6642, 0.1649, 0.6229], ["C", 0.8325, 0.4978, 0.6225], ["C", 0.9956, 0.8313, 0.6227], ["C", 0.9978, 0.3322, 0.6227], ["Si", 0.166, 0.6657, 0.5792], ["Si", 0.3326, 0.9994, 0.5783], ["Si", 0.1651, 0.1656, 0.5794], ["Si", 0.3327, 0.4994, 0.5787], ["Si", 0.4994, 0.8323, 0.5783], ["Si", 0.4996, 0.3332, 0.5786], ["Si", 0.6656, 0.6658, 0.5791], ["Si", 0.8333, 0.9993, 0.5787], ["Si", 0.6665, 0.1667, 0.5789], ["Si", 0.8336, 0.4995, 0.5789], ["Si", 0.9991, 0.8333, 0.5788], ["Si", 0.9998, 0.3336, 0.579], ["C", 0.1667, 0.5, 0.5641], ["C", 0.3333, 0.8333, 0.5641], ["C", 0.1667, 1.0, 0.5641], ["C", 0.3333, 0.3333, 0.5641], ["C", 0.5, 0.6667, 0.5641], ["C", 0.5, 0.1667, 0.5641], ["C", 0.6667, 0.5, 0.5641], ["C", 0.8333, 0.8333, 0.5641], ["C", 0.6667, 1.0, 0.5641], ["C", 0.8333, 0.3333, 0.5641], ["C", 0.0, 0.6667, 0.5641], ["C", 0.0, 0.1667, 0.5641], ["Si", 0.1667, 0.5, 0.52], ["Si", 0.3333, 0.8333, 0.52], ["Si", 0.1667, 1.0, 0.52], ["Si", 0.3333, 0.3333, 0.52], ["Si", 0.5, 0.6667, 0.52], ["Si", 0.5, 0.1667, 0.52], ["Si", 0.6667, 0.5, 0.52], ["Si", 0.8333, 0.8333, 0.52], ["Si", 0.6667, 1.0, 0.52], ["Si", 0.8333, 0.3333, 0.52], ["Si", 0.0, 0.6667, 0.52], ["Si", 0.0, 0.1667, 0.52], ["C", 0.1667, 0.6667, 0.5054], ["C", 0.3333, 0.0, 0.5054], ["C", 0.1667, 0.1667, 0.5054], ["C", 0.3333, 0.5, 0.5054], ["C", 0.5, 0.8333, 0.5054], ["C", 0.5, 0.3333, 0.5054], ["C", 0.6667, 0.6667, 0.5054], ["C", 0.8333, 0.0, 0.5054], ["C", 0.6667, 0.1667, 0.5054], ["C", 0.8333, 0.5, 0.5054], ["C", 0.0, 0.8333, 0.5054], ["C", 0.0, 0.3333, 0.5054], ["Si", 0.1667, 0.6667, 0.4615], ["Si", 0.3333, 0.0, 0.4615], ["Si", 0.1667, 0.1667, 0.4615], ["Si", 0.3333, 0.5, 0.4615], ["Si", 0.5, 0.8333, 0.4615], ["Si", 0.5, 0.3333, 0.4615], ["Si", 0.6667, 0.6667, 0.4615], ["Si", 0.8333, 0.0, 0.4615], ["Si", 0.6667, 0.1667, 0.4615], ["Si", 0.8333, 0.5, 0.4615], ["Si", 0.0, 0.8333, 0.4615], ["Si", 0.0, 0.3333, 0.4615], ["C", 1.0, 0.5, 0.447], ["C", 0.1667, 0.8333, 0.447], ["C", 0.0, 0.0, 0.447], ["C", 0.1667, 0.3333, 0.447], ["C", 0.3333, 0.6667, 0.447], ["C", 0.3333, 0.1667, 0.447], ["C", 0.5, 0.5, 0.447], ["C", 0.6667, 0.8333, 0.447], ["C", 0.5, 1.0, 0.447], ["C", 0.6667, 0.3333, 0.447], ["C", 0.8333, 0.6667, 0.447], ["C", 0.8333, 0.1667, 0.447], ["Si", 1.0, 0.5, 0.403], ["Si", 0.1667, 0.8333, 0.403], ["Si", 0.0, 0.0, 0.403], ["Si", 0.1667, 0.3333, 0.403], ["Si", 0.3333, 0.6667, 0.403], ["Si", 0.3333, 0.1667, 0.403], ["Si", 0.5, 0.5, 0.403], ["Si", 0.6667, 0.8333, 0.403], ["Si", 0.5, 1.0, 0.403], ["Si", 0.6667, 0.3333, 0.403], ["Si", 0.8333, 0.6667, 0.403], ["Si", 0.8333, 0.1667, 0.403], ["C", 0.1667, 0.6667, 0.3883], ["C", 0.3333, 0.0, 0.3883], ["C", 0.1667, 0.1667, 0.3883], ["C", 0.3333, 0.5, 0.3883], ["C", 0.5, 0.8333, 0.3883], ["C", 0.5, 0.3333, 0.3883], ["C", 0.6667, 0.6667, 0.3883], ["C", 0.8333, 0.0, 0.3883], ["C", 0.6667, 0.1667, 0.3883], ["C", 0.8333, 0.5, 0.3883], ["C", 0.0, 0.8333, 0.3883], ["C", 0.0, 0.3333, 0.3883], ["H", 0.1667, 0.6667, 0.3634], ["H", 0.3333, 0.0, 0.3634], ["H", 0.1667, 0.1667, 0.3634], ["H", 0.3333, 0.5, 0.3634], ["H", 0.5, 0.8333, 0.3634], ["H", 0.5, 0.3333, 0.3634], ["H", 0.6667, 0.6667, 0.3634], ["H", 0.8333, 0.0, 0.3634], ["H", 0.6667, 0.1667, 0.3634], ["H", 0.8333, 0.5, 0.3634], ["H", 0.0, 0.8333, 0.3634], ["H", 0.0, 0.3333, 0.3634], ["Si", 0.9973, 0.5008, 0.9988], ["Si", 0.171, 0.8359, 0.9981], ["Si", 0.0061, 0.009, 0.9978], ["Si", 0.169, 0.3401, 0.0007], ["Si", 0.3375, 0.6752, 0.9984], ["Si", 0.3343, 0.1722, 0.0011], ["Si", 0.5041, 0.5078, 0.9996], ["Si", 0.6708, 0.8397, 0.0012], ["Si", 0.5042, 0.0107, 0.0009], ["Si", 0.6676, 0.34, 0.0007], ["Si", 0.8362, 0.6711, 0.9994], ["Si", 0.8356, 0.1701, 0.9994], ["C", 0.167, 0.6684, 0.0134], ["C", 0.3339, 0.0039, 0.0146], ["C", 0.1687, 0.172, 0.0148], ["C", 0.3372, 0.5078, 0.014], ["C", 0.5033, 0.8412, 0.0145], ["C", 0.5011, 0.3385, 0.0148], ["C", 0.6706, 0.672, 0.0148], ["C", 0.8383, 0.0054, 0.0143], ["C", 0.6708, 0.1743, 0.0147], ["C", 0.8339, 0.5048, 0.0146], ["C", 0.004, 0.8388, 0.0125], ["C", 0.0004, 0.3368, 0.0144], ["Si", 0.1666, 0.6667, 0.0577], ["Si", 0.3329, 0.0001, 0.0584], ["Si", 0.1666, 0.1671, 0.0585], ["Si", 0.3341, 0.5017, 0.0581], ["Si", 0.5002, 0.8345, 0.0584], ["Si", 0.5001, 0.3343, 0.0586], ["Si", 0.6674, 0.6674, 0.0585], ["Si", 0.8347, 0.0011, 0.0582], ["Si", 0.6676, 0.168, 0.0585], ["Si", 0.8335, 0.5009, 0.0584], ["Si", 0.0008, 0.8344, 0.0575], ["Si", 0.9999, 0.334, 0.0582], ["C", 0.1667, 0.5, 0.073], ["C", 0.3333, 0.8333, 0.073], ["C", 0.1667, 1.0, 0.073], ["C", 0.3333, 0.3333, 0.073], ["C", 0.5, 0.6667, 0.073], ["C", 0.5, 0.1667, 0.073], ["C", 0.6667, 0.5, 0.073], ["C", 0.8333, 0.8333, 0.073], ["C", 0.6667, 1.0, 0.073], ["C", 0.8333, 0.3333, 0.073], ["C", 0.0, 0.6667, 0.073], ["C", 0.0, 0.1667, 0.073], ["Si", 0.1667, 0.5, 0.1171], ["Si", 0.3333, 0.8333, 0.1171], ["Si", 0.1667, 1.0, 0.1171], ["Si", 0.3333, 0.3333, 0.1171], ["Si", 0.5, 0.6667, 0.1171], ["Si", 0.5, 0.1667, 0.1171], ["Si", 0.6667, 0.5, 0.1171], ["Si", 0.8333, 0.8333, 0.1171], ["Si", 0.6667, 1.0, 0.1171], ["Si", 0.8333, 0.3333, 0.1171], ["Si", 0.0, 0.6667, 0.1171], ["Si", 0.0, 0.1667, 0.1171], ["C", 0.1667, 0.6667, 0.1317], ["C", 0.3333, 0.0, 0.1317], ["C", 0.1667, 0.1667, 0.1317], ["C", 0.3333, 0.5, 0.1317], ["C", 0.5, 0.8333, 0.1317], ["C", 0.5, 0.3333, 0.1317], ["C", 0.6667, 0.6667, 0.1317], ["C", 0.8333, 0.0, 0.1317], ["C", 0.6667, 0.1667, 0.1317], ["C", 0.8333, 0.5, 0.1317], ["C", 0.0, 0.8333, 0.1317], ["C", 0.0, 0.3333, 0.1317], ["Si", 0.1667, 0.6667, 0.1756], ["Si", 0.3333, 0.0, 0.1756], ["Si", 0.1667, 0.1667, 0.1756], ["Si", 0.3333, 0.5, 0.1756], ["Si", 0.5, 0.8333, 0.1756], ["Si", 0.5, 0.3333, 0.1756], ["Si", 0.6667, 0.6667, 0.1756], ["Si", 0.8333, 0.0, 0.1756], ["Si", 0.6667, 0.1667, 0.1756], ["Si", 0.8333, 0.5, 0.1756], ["Si", 0.0, 0.8333, 0.1756], ["Si", 0.0, 0.3333, 0.1756], ["C", 1.0, 0.5, 0.1901], ["C", 0.1667, 0.8333, 0.1901], ["C", 0.0, 0.0, 0.1901], ["C", 0.1667, 0.3333, 0.1901], ["C", 0.3333, 0.6667, 0.1901], ["C", 0.3333, 0.1667, 0.1901], ["C", 0.5, 0.5, 0.1901], ["C", 0.6667, 0.8333, 0.1901], ["C", 0.5, 1.0, 0.1901], ["C", 0.6667, 0.3333, 0.1901], ["C", 0.8333, 0.6667, 0.1901], ["C", 0.8333, 0.1667, 0.1901], ["Si", 1.0, 0.5, 0.2341], ["Si", 0.1667, 0.8333, 0.2341], ["Si", 0.0, 0.0, 0.2341], ["Si", 0.1667, 0.3333, 0.2341], ["Si", 0.3333, 0.6667, 0.2341], ["Si", 0.3333, 0.1667, 0.2341], ["Si", 0.5, 0.5, 0.2341], ["Si", 0.6667, 0.8333, 0.2341], ["Si", 0.5, 1.0, 0.2341], ["Si", 0.6667, 0.3333, 0.2341], ["Si", 0.8333, 0.6667, 0.2341], ["Si", 0.8333, 0.1667, 0.2341], ["C", 0.1667, 0.6667, 0.2488], ["C", 0.3333, 0.0, 0.2488], ["C", 0.1667, 0.1667, 0.2488], ["C", 0.3333, 0.5, 0.2488], ["C", 0.5, 0.8333, 0.2488], ["C", 0.5, 0.3333, 0.2488], ["C", 0.6667, 0.6667, 0.2488], ["C", 0.8333, 0.0, 0.2488], ["C", 0.6667, 0.1667, 0.2488], ["C", 0.8333, 0.5, 0.2488], ["C", 0.0, 0.8333, 0.2488], ["C", 0.0, 0.3333, 0.2488], ["H", 0.1667, 0.6667, 0.2737], ["H", 0.3333, 0.0, 0.2737], ["H", 0.1667, 0.1667, 0.2737], ["H", 0.3333, 0.5, 0.2737], ["H", 0.5, 0.8333, 0.2737], ["H", 0.5, 0.3333, 0.2737], ["H", 0.6667, 0.6667, 0.2737], ["H", 0.8333, 0.0, 0.2737], ["H", 0.6667, 0.1667, 0.2737], ["H", 0.8333, 0.5, 0.2737], ["H", 0.0, 0.8333, 0.2737], ["H", 0.0, 0.3333, 0.2737], ["O", 0.1633, 0.3358, 0.6757], ["O", 0.2112, 0.6786, 0.8022], ["O", 0.9847, 0.8141, 0.8593], ["Sn", 0.6422, 0.6554, 0.7562], ["Sn", 0.5206, 0.3452, 0.7044], ["Sn", 0.8596, 0.0629, 0.7099], ["O", 0.2797, 0.9927, 0.8331], ["O", 0.6277, 0.4687, 0.7408], ["O", 0.1068, 0.1015, 0.8991], ["O", 0.6666, 0.9735, 0.7299], ["O", 0.8582, 0.2517, 0.7318], ["O", 0.1566, 0.1509, 0.7945], ["O", 0.2624, 0.2957, 0.846], ["O", 0.8147, 0.8609, 0.9127], ["O", 0.497, 0.1628, 0.7213], ["O", 0.6129, 0.9777, 0.8485], ["Sn", 0.1936, 0.1227, 0.7503], ["Sn", 0.7473, 0.9474, 0.8209], ["O", 0.9758, 0.4886, 0.9615], ["O", 0.3512, 0.6959, 0.9609], ["O", 0.3219, 0.7568, 0.8924], ["Sn", 0.4015, 0.4495, 0.8761], ["O", 0.917, 0.4374, 0.7734], ["Sn", 0.5049, 0.8259, 0.7042], ["O", 0.3521, 0.0177, 0.912], ["La", 0.4437, 0.3234, 0.8055], ["Sn", 0.3021, 0.4749, 0.7064], ["O", 0.9634, 0.6431, 0.735], ["Sn", 0.2818, 0.8964, 0.7925], ["O", 0.4144, 0.32, 0.9104], ["Sn", 0.9703, 0.4619, 0.7223], ["O", 0.3426, 0.1598, 0.6747], ["O", 0.4279, 0.528, 0.7831], ["O", 0.1681, 0.3455, 0.9631], ["Sn", 0.917, 0.6116, 0.7868], ["Sn", 0.9587, 0.7961, 0.7057], ["O", 0.6615, 0.3464, 0.9618], ["O", 0.3885, 0.6343, 0.8454], ["Sn", 0.4156, 0.6947, 0.7996], ["O", 0.9566, 0.0523, 0.8382], ["O", 0.1583, 0.4761, 0.7359], ["La", 0.7408, 0.2516, 0.85], ["O", 0.0176, 0.1348, 0.7412], ["O", 0.8809, 0.5446, 0.8346], ["Sn", 0.0902, 0.9785, 0.828], ["La", 0.041, 0.8625, 0.9167], ["O", 0.3428, 0.6562, 0.6759], ["O", 0.688, 0.2972, 0.9045], ["Sn", 0.8353, 0.4787, 0.9295], ["O", 0.1833, 0.8376, 0.9599], ["O", 0.33, 0.3144, 0.7286], ["O", 0.4742, 0.4759, 0.6762], ["O", 0.6943, 0.7803, 0.8511], ["Sn", 0.0619, 0.2298, 0.8696], ["O", 0.1541, 0.8371, 0.6748], ["O", 0.6365, 0.8043, 0.7871], ["O", 0.8291, 0.6594, 0.6746], ["O", 0.6665, 0.3487, 0.6748], ["O", 0.8035, 0.1338, 0.7997], ["O", 0.3483, 0.0882, 0.771], ["O", 0.9715, 0.9792, 0.678], ["O", 0.5161, 0.5182, 0.9619], ["Sn", 0.2187, 0.2456, 0.9328], ["Sn", 0.5023, 0.2027, 0.9303], ["O", 0.4695, 0.9047, 0.7903], ["O", 0.5049, 0.0309, 0.9628], ["O", 0.0023, 0.6061, 0.9026], ["La", 0.0359, 0.3051, 0.7838], ["O", 0.3561, 0.8506, 0.7279], ["O", 0.6617, 0.8437, 0.6748], ["O", 0.8372, 0.1627, 0.6738], ["La", 0.1262, 0.6068, 0.8601], ["Sn", 0.7734, 0.6409, 0.855], ["O", 0.8167, 0.8174, 0.7324], ["O", 0.5099, 0.6336, 0.9015], ["O", 0.0131, 0.3563, 0.8423], ["O", 0.5692, 0.4674, 0.8504], ["O", 0.4816, 0.6476, 0.7267], ["Sn", 0.5217, 0.801, 0.8761], ["O", 0.611, 0.2549, 0.8096], ["O", 0.8744, 0.1657, 0.8927], ["O", 0.7446, 0.6285, 0.7942], ["Sn", 0.663, 0.6744, 0.9345], ["O", 0.679, 0.8411, 0.963], ["O", 0.0214, 0.0266, 0.9597], ["Sn", 0.3698, 0.8576, 0.934], ["O", 0.4806, 0.9727, 0.6733], ["O", 0.3369, 0.1824, 0.9624], ["La", 0.6315, 0.1433, 0.7628], ["O", 0.5838, 0.9317, 0.914], ["O", 0.0008, 0.5035, 0.6769], ["Sn", 0.3302, 0.9879, 0.7013], ["O", 0.7498, 0.5902, 0.9032], ["O", 0.8284, 0.1653, 0.9615], ["O", 0.1477, 0.9531, 0.7248], ["O", 0.2077, 0.3934, 0.8985], ["Sn", 0.7927, 0.0247, 0.9285], ["O", 0.0611, 0.8317, 0.7911], ["O", 0.8326, 0.6652, 0.9602]]}, "structure_after_r2scan": {"lattice_angstrom": [[9.228, 5.328, 0.0], [-9.228, 5.328, 0.0], [0.0, 0.0, 43.013]], "sites_fractional": [["Si", 0.9979, 0.4947, 0.6389], ["Si", 0.1633, 0.8285, 0.6365], ["Si", 0.9947, 0.9937, 0.6388], ["Si", 0.1641, 0.3295, 0.638], ["Si", 0.3339, 0.6613, 0.6374], ["Si", 0.3336, 0.1618, 0.6369], ["Si", 0.4961, 0.4928, 0.6372], ["Si", 0.6659, 0.8301, 0.637], ["Si", 0.4989, 0.9929, 0.6355], ["Si", 0.6676, 0.3318, 0.6371], ["Si", 0.8317, 0.6606, 0.6372], ["Si", 0.8331, 0.1616, 0.6367], ["C", 0.1664, 0.6625, 0.6239], ["C", 0.3316, 0.995, 0.6223], ["C", 0.1643, 0.1613, 0.6243], ["C", 0.3315, 0.4952, 0.6228], ["C", 0.4987, 0.8274, 0.6219], ["C", 0.4987, 0.3293, 0.6224], ["C", 0.6639, 0.6611, 0.6235], ["C", 0.8327, 0.9953, 0.6222], ["C", 0.6654, 0.1629, 0.623], ["C", 0.8342, 0.4966, 0.6225], ["C", 0.9977, 0.83, 0.6229], ["C", 0.9991, 0.3304, 0.6229], ["Si", 0.1665, 0.6656, 0.5792], ["Si", 0.3329, 0.9991, 0.5784], ["Si", 0.1657, 0.1654, 0.5793], ["Si", 0.3329, 0.4992, 0.5788], ["Si", 0.4997, 0.8319, 0.5783], ["Si", 0.4998, 0.3329, 0.5786], ["Si", 0.6659, 0.6654, 0.579], ["Si", 0.8336, 0.9991, 0.5787], ["Si", 0.6666, 0.1663, 0.5788], ["Si", 0.8338, 0.4993, 0.5788], ["Si", 0.9994, 0.8331, 0.5788], ["Si", 0.9999, 0.3332, 0.579], ["C", 0.1667, 0.5, 0.5641], ["C", 0.3333, 0.8333, 0.5641], ["C", 0.1667, 1.0, 0.5641], ["C", 0.3333, 0.3333, 0.5641], ["C", 0.5, 0.6667, 0.5641], ["C", 0.5, 0.1667, 0.5641], ["C", 0.6667, 0.5, 0.5641], ["C", 0.8333, 0.8333, 0.5641], ["C", 0.6667, 1.0, 0.5641], ["C", 0.8333, 0.3333, 0.5641], ["C", 0.0, 0.6667, 0.5641], ["C", 0.0, 0.1667, 0.5641], ["Si", 0.1667, 0.5, 0.52], ["Si", 0.3333, 0.8333, 0.52], ["Si", 0.1667, 1.0, 0.52], ["Si", 0.3333, 0.3333, 0.52], ["Si", 0.5, 0.6667, 0.52], ["Si", 0.5, 0.1667, 0.52], ["Si", 0.6667, 0.5, 0.52], ["Si", 0.8333, 0.8333, 0.52], ["Si", 0.6667, 1.0, 0.52], ["Si", 0.8333, 0.3333, 0.52], ["Si", 0.0, 0.6667, 0.52], ["Si", 0.0, 0.1667, 0.52], ["C", 0.1667, 0.6667, 0.5054], ["C", 0.3333, 0.0, 0.5054], ["C", 0.1667, 0.1667, 0.5054], ["C", 0.3333, 0.5, 0.5054], ["C", 0.5, 0.8333, 0.5054], ["C", 0.5, 0.3333, 0.5054], ["C", 0.6667, 0.6667, 0.5054], ["C", 0.8333, 0.0, 0.5054], ["C", 0.6667, 0.1667, 0.5054], ["C", 0.8333, 0.5, 0.5054], ["C", 0.0, 0.8333, 0.5054], ["C", 0.0, 0.3333, 0.5054], ["Si", 0.1667, 0.6667, 0.4615], ["Si", 0.3333, 0.0, 0.4615], ["Si", 0.1667, 0.1667, 0.4615], ["Si", 0.3333, 0.5, 0.4615], ["Si", 0.5, 0.8333, 0.4615], ["Si", 0.5, 0.3333, 0.4615], ["Si", 0.6667, 0.6667, 0.4615], ["Si", 0.8333, 0.0, 0.4615], ["Si", 0.6667, 0.1667, 0.4615], ["Si", 0.8333, 0.5, 0.4615], ["Si", 0.0, 0.8333, 0.4615], ["Si", 0.0, 0.3333, 0.4615], ["C", 1.0, 0.5, 0.447], ["C", 0.1667, 0.8333, 0.447], ["C", 0.0, 0.0, 0.447], ["C", 0.1667, 0.3333, 0.447], ["C", 0.3333, 0.6667, 0.447], ["C", 0.3333, 0.1667, 0.447], ["C", 0.5, 0.5, 0.447], ["C", 0.6667, 0.8333, 0.447], ["C", 0.5, 1.0, 0.447], ["C", 0.6667, 0.3333, 0.447], ["C", 0.8333, 0.6667, 0.447], ["C", 0.8333, 0.1667, 0.447], ["Si", 1.0, 0.5, 0.403], ["Si", 0.1667, 0.8333, 0.403], ["Si", 0.0, 0.0, 0.403], ["Si", 0.1667, 0.3333, 0.403], ["Si", 0.3333, 0.6667, 0.403], ["Si", 0.3333, 0.1667, 0.403], ["Si", 0.5, 0.5, 0.403], ["Si", 0.6667, 0.8333, 0.403], ["Si", 0.5, 1.0, 0.403], ["Si", 0.6667, 0.3333, 0.403], ["Si", 0.8333, 0.6667, 0.403], ["Si", 0.8333, 0.1667, 0.403], ["C", 0.1667, 0.6667, 0.3883], ["C", 0.3333, 0.0, 0.3883], ["C", 0.1667, 0.1667, 0.3883], ["C", 0.3333, 0.5, 0.3883], ["C", 0.5, 0.8333, 0.3883], ["C", 0.5, 0.3333, 0.3883], ["C", 0.6667, 0.6667, 0.3883], ["C", 0.8333, 0.0, 0.3883], ["C", 0.6667, 0.1667, 0.3883], ["C", 0.8333, 0.5, 0.3883], ["C", 0.0, 0.8333, 0.3883], ["C", 0.0, 0.3333, 0.3883], ["H", 0.1667, 0.6667, 0.3634], ["H", 0.3333, 0.0, 0.3634], ["H", 0.1667, 0.1667, 0.3634], ["H", 0.3333, 0.5, 0.3634], ["H", 0.5, 0.8333, 0.3634], ["H", 0.5, 0.3333, 0.3634], ["H", 0.6667, 0.6667, 0.3634], ["H", 0.8333, 0.0, 0.3634], ["H", 0.6667, 0.1667, 0.3634], ["H", 0.8333, 0.5, 0.3634], ["H", 0.0, 0.8333, 0.3634], ["H", 0.0, 0.3333, 0.3634], ["Si", 0.9973, 0.5018, 0.9984], ["Si", 0.17, 0.8348, 0.9984], ["Si", 0.9983, 0.0048, 0.9989], ["Si", 0.1659, 0.3383, 0.0006], ["Si", 0.3356, 0.6732, 0.9987], ["Si", 0.3329, 0.1712, 0.0006], ["Si", 0.501, 0.5052, 0.9996], ["Si", 0.6686, 0.8367, 0.001], ["Si", 0.5031, 0.0095, 0.0012], ["Si", 0.6674, 0.339, 0.0005], ["Si", 0.8355, 0.6704, 0.0005], ["Si", 0.833, 0.1691, 0.9997], ["C", 0.1662, 0.6675, 0.0135], ["C", 0.3332, 0.0038, 0.0144], ["C", 0.1663, 0.1701, 0.0143], ["C", 0.3348, 0.5053, 0.0139], ["C", 0.5019, 0.8396, 0.0142], ["C", 0.5002, 0.3373, 0.0144], ["C", 0.6676, 0.6692, 0.0148], ["C", 0.8335, 0.0036, 0.0149], ["C", 0.6692, 0.1735, 0.0148], ["C", 0.8337, 0.5034, 0.0146], ["C", 0.0033, 0.8381, 0.0132], ["C", 0.9988, 0.3365, 0.0141], ["Si", 0.1663, 0.6663, 0.0578], ["Si", 0.3327, 0.0003, 0.0584], ["Si", 0.1663, 0.1668, 0.0583], ["Si", 0.3336, 0.5012, 0.0581], ["Si", 0.5001, 0.8344, 0.0583], ["Si", 0.5, 0.334, 0.0585], ["Si", 0.6666, 0.6667, 0.0586], ["Si", 0.8336, 0.0008, 0.0585], ["Si", 0.6673, 0.1679, 0.0587], ["Si", 0.8334, 0.5003, 0.0584], ["Si", 0.0009, 0.8343, 0.0578], ["Si", 0.9996, 0.3339, 0.0582], ["C", 0.1667, 0.5, 0.073], ["C", 0.3333, 0.8333, 0.073], ["C", 0.1667, 1.0, 0.073], ["C", 0.3333, 0.3333, 0.073], ["C", 0.5, 0.6667, 0.073], ["C", 0.5, 0.1667, 0.073], ["C", 0.6667, 0.5, 0.073], ["C", 0.8333, 0.8333, 0.073], ["C", 0.6667, 1.0, 0.073], ["C", 0.8333, 0.3333, 0.073], ["C", 0.0, 0.6667, 0.073], ["C", 0.0, 0.1667, 0.073], ["Si", 0.1667, 0.5, 0.1171], ["Si", 0.3333, 0.8333, 0.1171], ["Si", 0.1667, 1.0, 0.1171], ["Si", 0.3333, 0.3333, 0.1171], ["Si", 0.5, 0.6667, 0.1171], ["Si", 0.5, 0.1667, 0.1171], ["Si", 0.6667, 0.5, 0.1171], ["Si", 0.8333, 0.8333, 0.1171], ["Si", 0.6667, 1.0, 0.1171], ["Si", 0.8333, 0.3333, 0.1171], ["Si", 0.0, 0.6667, 0.1171], ["Si", 0.0, 0.1667, 0.1171], ["C", 0.1667, 0.6667, 0.1317], ["C", 0.3333, 0.0, 0.1317], ["C", 0.1667, 0.1667, 0.1317], ["C", 0.3333, 0.5, 0.1317], ["C", 0.5, 0.8333, 0.1317], ["C", 0.5, 0.3333, 0.1317], ["C", 0.6667, 0.6667, 0.1317], ["C", 0.8333, 0.0, 0.1317], ["C", 0.6667, 0.1667, 0.1317], ["C", 0.8333, 0.5, 0.1317], ["C", 0.0, 0.8333, 0.1317], ["C", 0.0, 0.3333, 0.1317], ["Si", 0.1667, 0.6667, 0.1756], ["Si", 0.3333, 0.0, 0.1756], ["Si", 0.1667, 0.1667, 0.1756], ["Si", 0.3333, 0.5, 0.1756], ["Si", 0.5, 0.8333, 0.1756], ["Si", 0.5, 0.3333, 0.1756], ["Si", 0.6667, 0.6667, 0.1756], ["Si", 0.8333, 0.0, 0.1756], ["Si", 0.6667, 0.1667, 0.1756], ["Si", 0.8333, 0.5, 0.1756], ["Si", 0.0, 0.8333, 0.1756], ["Si", 0.0, 0.3333, 0.1756], ["C", 1.0, 0.5, 0.1901], ["C", 0.1667, 0.8333, 0.1901], ["C", 0.0, 0.0, 0.1901], ["C", 0.1667, 0.3333, 0.1901], ["C", 0.3333, 0.6667, 0.1901], ["C", 0.3333, 0.1667, 0.1901], ["C", 0.5, 0.5, 0.1901], ["C", 0.6667, 0.8333, 0.1901], ["C", 0.5, 1.0, 0.1901], ["C", 0.6667, 0.3333, 0.1901], ["C", 0.8333, 0.6667, 0.1901], ["C", 0.8333, 0.1667, 0.1901], ["Si", 1.0, 0.5, 0.2341], ["Si", 0.1667, 0.8333, 0.2341], ["Si", 0.0, 0.0, 0.2341], ["Si", 0.1667, 0.3333, 0.2341], ["Si", 0.3333, 0.6667, 0.2341], ["Si", 0.3333, 0.1667, 0.2341], ["Si", 0.5, 0.5, 0.2341], ["Si", 0.6667, 0.8333, 0.2341], ["Si", 0.5, 1.0, 0.2341], ["Si", 0.6667, 0.3333, 0.2341], ["Si", 0.8333, 0.6667, 0.2341], ["Si", 0.8333, 0.1667, 0.2341], ["C", 0.1667, 0.6667, 0.2488], ["C", 0.3333, 0.0, 0.2488], ["C", 0.1667, 0.1667, 0.2488], ["C", 0.3333, 0.5, 0.2488], ["C", 0.5, 0.8333, 0.2488], ["C", 0.5, 0.3333, 0.2488], ["C", 0.6667, 0.6667, 0.2488], ["C", 0.8333, 0.0, 0.2488], ["C", 0.6667, 0.1667, 0.2488], ["C", 0.8333, 0.5, 0.2488], ["C", 0.0, 0.8333, 0.2488], ["C", 0.0, 0.3333, 0.2488], ["H", 0.1667, 0.6667, 0.2737], ["H", 0.3333, 0.0, 0.2737], ["H", 0.1667, 0.1667, 0.2737], ["H", 0.3333, 0.5, 0.2737], ["H", 0.5, 0.8333, 0.2737], ["H", 0.5, 0.3333, 0.2737], ["H", 0.6667, 0.6667, 0.2737], ["H", 0.8333, 0.0, 0.2737], ["H", 0.6667, 0.1667, 0.2737], ["H", 0.8333, 0.5, 0.2737], ["H", 0.0, 0.8333, 0.2737], ["H", 0.0, 0.3333, 0.2737], ["O", 0.1653, 0.3327, 0.676], ["O", 0.2339, 0.6699, 0.8009], ["O", 0.0205, 0.8118, 0.8637], ["Sn", 0.6545, 0.6502, 0.7546], ["Sn", 0.5249, 0.3369, 0.7034], ["Sn", 0.8738, 0.0641, 0.709], ["O", 0.2972, 0.9691, 0.8323], ["O", 0.6354, 0.4636, 0.7387], ["O", 0.1477, 0.1398, 0.9063], ["O", 0.6807, 0.9692, 0.7297], ["O", 0.8731, 0.247, 0.7314], ["O", 0.1665, 0.1414, 0.7954], ["O", 0.2914, 0.2912, 0.8468], ["O", 0.825, 0.8579, 0.9121], ["O", 0.5055, 0.1584, 0.7224], ["O", 0.6455, 0.976, 0.8489], ["Sn", 0.2066, 0.1199, 0.7511], ["Sn", 0.7782, 0.9431, 0.8214], ["O", 0.9836, 0.4983, 0.9605], ["O", 0.3481, 0.6894, 0.9608], ["O", 0.3413, 0.754, 0.8925], ["Sn", 0.4342, 0.4612, 0.8723], ["O", 0.9276, 0.4314, 0.7723], ["Sn", 0.5138, 0.8238, 0.7044], ["O", 0.3506, 0.0073, 0.9122], ["La", 0.4798, 0.3275, 0.8042], ["Sn", 0.3121, 0.4724, 0.7055], ["O", 0.9776, 0.6407, 0.7343], ["Sn", 0.2971, 0.8849, 0.7895], ["O", 0.4525, 0.3391, 0.9095], ["Sn", 0.9798, 0.4571, 0.7215], ["O", 0.3491, 0.1573, 0.6753], ["O", 0.4406, 0.521, 0.7837], ["O", 0.1605, 0.3417, 0.9628], ["Sn", 0.9273, 0.6069, 0.7847], ["Sn", 0.9706, 0.7939, 0.7049], ["O", 0.6629, 0.3431, 0.9612], ["O", 0.4206, 0.6385, 0.8457], ["Sn", 0.44, 0.6943, 0.7993], ["O", 0.9846, 0.0425, 0.8426], ["O", 0.1691, 0.4753, 0.735], ["La", 0.7785, 0.2603, 0.8529], ["O", 0.0293, 0.1286, 0.7412], ["O", 0.9099, 0.5565, 0.8323], ["Sn", 0.1162, 0.9707, 0.8288], ["La", 0.0701, 0.9024, 0.9207], ["O", 0.3488, 0.6553, 0.6764], ["O", 0.6797, 0.2645, 0.9049], ["Sn", 0.8363, 0.4445, 0.9275], ["O", 0.1856, 0.8369, 0.9602], ["O", 0.3376, 0.3107, 0.7288], ["O", 0.4775, 0.4719, 0.6763], ["O", 0.7264, 0.7744, 0.8502], ["Sn", 0.0917, 0.2337, 0.871], ["O", 0.1594, 0.8366, 0.6753], ["O", 0.6588, 0.7995, 0.7877], ["O", 0.8332, 0.6582, 0.6748], ["O", 0.6716, 0.3437, 0.6746], ["O", 0.8321, 0.1253, 0.7992], ["O", 0.3616, 0.0848, 0.7724], ["O", 0.9785, 0.979, 0.6782], ["O", 0.5042, 0.5108, 0.9609], ["Sn", 0.281, 0.3163, 0.9335], ["Sn", 0.5011, 0.192, 0.9307], ["O", 0.4899, 0.9029, 0.7909], ["O", 0.5043, 0.0287, 0.9628], ["O", 0.9585, 0.4753, 0.8906], ["La", 0.0591, 0.3077, 0.7828], ["O", 0.3675, 0.8513, 0.7296], ["O", 0.666, 0.8386, 0.6747], ["O", 0.8364, 0.158, 0.674], ["La", 0.1484, 0.6051, 0.8589], ["Sn", 0.8086, 0.6424, 0.858], ["O", 0.8308, 0.8114, 0.7328], ["O", 0.539, 0.6364, 0.9009], ["O", 0.0451, 0.3521, 0.8409], ["O", 0.6044, 0.4694, 0.8505], ["O", 0.4893, 0.6459, 0.7276], ["Sn", 0.5478, 0.8061, 0.8773], ["O", 0.6401, 0.2535, 0.8108], ["O", 0.9003, 0.1633, 0.8938], ["O", 0.7461, 0.6052, 0.7914], ["Sn", 0.6807, 0.6718, 0.9355], ["O", 0.6793, 0.833, 0.9628], ["O", 0.9897, 0.0096, 0.9609], ["Sn", 0.3838, 0.8549, 0.9338], ["O", 0.4836, 0.9678, 0.6737], ["O", 0.3367, 0.1837, 0.9615], ["La", 0.6519, 0.1386, 0.7636], ["O", 0.6008, 0.9348, 0.9151], ["O", 0.0047, 0.5017, 0.6767], ["Sn", 0.3384, 0.9851, 0.7017], ["O", 0.7828, 0.588, 0.9055], ["O", 0.8228, 0.1646, 0.9617], ["O", 0.1578, 0.9481, 0.7261], ["O", 0.2461, 0.4209, 0.8959], ["Sn", 0.8156, 0.0252, 0.9307], ["O", 0.0747, 0.8236, 0.7915], ["O", 0.8348, 0.6674, 0.9621]]}, "definitions": "The barrier for holes is the channel's valence edge less the insulator's, and that for electrons is the insulator's conduction edge less the channel's. By our own rule, the glass's valence edge passes over one filled level for every 20 anions, which in oxides usually puts it 0.2 to 0.7 eV under the highest, and with nitrogen can put it further. Its conduction edge passes over up to as many empty levels that are spread over fewer than ten atoms.", "run_times": ["r²SCAN and HSE06 on the channel's crystal (8 atoms): 8 s on 16 vCPUs (Intel Xeon).", "melt, quench and vibrations of the glass with PET-MAD, 6 runs (116 atoms): 1,493 to 1,889 s each on 4 vCPUs (AMD EPYC, Intel Xeon).", "r²SCAN relaxation of the glass in the DFT code, 6 runs (116 atoms): 153 to 797 s each on 16 vCPUs (AMD EPYC, Intel Xeon).", "levels of the glass in the DFT code, once with HSE06 and twice with dielectric-dependent PBE0, 6 runs (116 atoms): 384 to 1,039 s each on 16 vCPUs (AMD EPYC, Intel Xeon).", "melt and quench of the insulator on the channel with PET-MAD, 10 runs (267 atoms): 679 to 1,746 s each on 16 vCPUs (AMD EPYC, Intel Xeon).", "r²SCAN relaxation of the stack in the DFT code, 10 runs (363 atoms): 185 to 957 s each on 16 vCPUs (AMD EPYC, Intel Xeon)."]}